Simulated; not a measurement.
{"material": "I4₁md TaAs(001) on I4/mmm VNi₃(001)", "family": "joints between two conductors", "design": {"substrate": "VNi3", "film": "TaAs", "fit": 1}, "method": "One abrupt interface between two stoichiometric slabs in vacuum, at 0 K, with the film strained to the substrate. Indices are on the axes of each space group's standard setting. Each crystal was relaxed beforehand in r²SCAN+rVV10 in VASP. The learned potential PET-MAD ranked its faces and endings, and with D3 chose the arrangement, and but for magnetic metals and some other magnets set the film's thinning and inner displacements and each slab's far face, which DFT holds as they are. On earlier builds of our DFT code (PAW, 480 eV, dipole correction), r²SCAN+rVV10 first relaxed up to 6 Å on each side of the interface, and the same atoms of each slab alone, for up to three pairs of endings. The reported pair is the one that then had the highest work of separation less the cost of its two cuts, which is the potential's less what the bare slabs gain in DFT. The (001) of TaAs is cut with its metal outermost, but the search's bare slab has ended with its outer bilayer slid and turned over, so that each Ta lies over an atom of As in the next bilayer, and each As over one of Ta, and its joined cell hasn't. The film is therefore joined to the substrate again. That cell ends 0.47 J/m² below the first, so it's reported, and its positions from the learned potential are that placing's. In the reported joined cell, TaAs's outer plane is wholly of As. Both bare slabs are the search's own, and may not be their lowest.", "check_against_measurements": {"summary": "The works were compared with published values for 30 pairs. The 6 pairs of solid elements, whose values rest on estimated surface energies, were 0.27 J/m² off (root mean square), but the 24 of a metal on a carbide, nitride or boride, mostly measured as liquid drops and then raised by 28% (the median by which the solid metals' calculated surface energies exceed their liquids' measured surface tensions), were 1.3 J/m² too high on average, and their differences hardly beat predicting none (1.15 against 1.26 J/m²). The work functions of 41 faces, nearly all of elements, were 0.31 eV off, and 0.11 eV too low on average. Works between other compounds, and the distance, are unchecked. About a fifth of the library was added after this comparison: most of its magnets, ordered alloys and semimetals, every crystal of over 24 atoms, and those with Pr, Nd or a noble gas.", "properties": {"work of separation": {"bar": "missed, with an error in a change of 1.18 J/m², against a bar of 0.45 and 1.44 for predicting no change", "least_change_taken_as_resolved": "1.45 J/m²"}, "contact potential": {"bar": "missed, with an error in a change of 0.41 eV, against a bar of 0.30 and 0.82 for predicting no change", "least_change_taken_as_resolved": "0.45 eV"}}}, "warnings": ["Nothing tests how far the two crystals would react in time, or whether this interface could be grown. Other faces, endings or oxygen contents can give very different values."], "caution": "Some of these results are doubtful; see the notes after them.", "substrate": {"formula": "VNi3", "space_group": "I4/mmm", "lattice_lengths_A": [3.484, 3.484, 7.109], "face": "(001)", "cells_in_the_ending": 1, "outer_planes_before_relaxing": "Ni₂, VNi at 1.8 Å", "on_the_relaxed_bare_face": "each element's outermost atom lies at a depth of 0.0 Å for Ni and 1.7 Å for V", "bare_work_function_eV": 4.59}, "film": {"formula": "TaAs", "space_group": "I4_1md", "lattice_lengths_A": [3.437, 3.437, 11.67], "face": "(001)", "cells_in_the_ending": 1, "outer_planes_before_relaxing": "Ta, As at 1.0 Å, Ta at 2.9 Å", "on_the_relaxed_bare_face": "each element's outermost atom lies at a depth of 0.0 Å for As and 1.0 Å for Ta", "note": "The lattice lengths are the unstrained crystal's, and the bare levels the strained film's.", "bare_work_function_eV": 4.37}, "fit": "1 cell of TaAs(001) on 1 of VNi₃(001), with [100] along [100], in 12.1 Å² and 24 atoms; the film is strained by +1.4% and +1.4% in the plane and −0.9% along its normal", "values": {"work_of_separation_J_per_m2": 3.82, "shortest_distance_across_A": 2.34, "contact_potential_eV": -0.23}, "standard_errors": {}, "definitions": {"work_of_separation_J_per_m2": "The energy to part the interface into two relaxed slabs, with the film still strained.", "shortest_distance_across_A": "The shortest distance between an atom of the substrate and one of the film.", "contact_potential_eV": "The film's work function less the substrate's, on the bare faces that join."}, "search": ["the learned potential PET-MAD, with D3's dispersion, relaxed 32 placings of 2 pairs of endings, and has a work of separation of 3.55 J/m² for the first joined cell, against its own bare slabs", "VNi₃ ends, before relaxing and in one cell of its face, in Ni₂, VNi at 1.8 Å", "TaAs ends, before relaxing and in one cell of its face, in Ta, As at 1.0 Å, Ta at 2.9 Å"], "other_endings": ["ranked 0.02 J/m² behind, before the first pair was started again, was the pair with VNi₃ ending in VNi, Ni₂ at 1.8 Å", "only the first pair of endings was started again, so the others' values aren't given", "another pair of endings tied with the first, in that ranking or in the potential's alone"], "bonding": "shortest distance across 2.34 Å (As–Ni, the film's atom first); contacts within 1.17 times their covalent radii and 0.7 Å of both atoms' shortest: As–Ni 33.0 per nm² at 2.34–2.35 Å", "structure": {"cell_A": [[3.484, 0.0, 0.0], [0.0, 3.484, 0.0], [0.0, 0.0, 38.4]], "symbols": "V Ni Ni Ni V Ni Ni Ni V Ni Ni Ni V Ni Ni Ni As Ta As Ta As Ta As Ta", "substrate_atoms": 16, "positions_from_the_learned_potential_A": [[0.0, 0.0, 7.49], [1.74, 1.74, 7.54], [0.0, 1.74, 9.25], [1.74, 3.48, 9.25], [1.74, 1.74, 11.05], [0.0, 0.0, 11.03], [1.74, 0.0, 12.8], [0.0, 1.74, 12.8], [0.0, 0.0, 14.58], [1.74, 1.74, 14.58], [0.0, 1.74, 16.34], [1.74, 3.48, 16.34], [1.74, 1.74, 18.12], [0.0, 0.0, 18.15], [1.74, 3.48, 19.79], [0.0, 1.74, 19.79], [0.0, 3.48, 30.91], [1.75, 1.74, 29.97], [1.74, 0.0, 27.97], [3.48, 1.74, 27.01], [1.74, 1.74, 25.11], [3.48, 0.0, 24.17], [3.48, 0.0, 21.38], [1.74, 1.74, 22.42]], "relaxed_positions_A": [[0.0, 0.0, 7.49], [1.74, 1.74, 7.54], [0.0, 1.74, 9.25], [1.74, 3.48, 9.25], [1.74, 1.74, 11.05], [0.0, 0.0, 11.03], [1.74, 0.0, 12.8], [0.0, 1.74, 12.8], [0.0, 0.0, 14.58], [1.74, 1.74, 14.58], [-0.0, 1.74, 16.36], [1.74, 3.48, 16.36], [1.74, 1.74, 18.11], [-0.0, 0.0, 18.14], [1.74, 3.48, 19.91], [-0.0, 1.74, 19.89], [0.0, 3.48, 30.94], [1.75, 1.74, 30.0], [1.74, 0.0, 28.0], [3.48, 1.74, 27.04], [1.74, 1.74, 25.13], [3.48, 0.0, 24.2], [3.48, 0.0, 21.47], [1.74, 1.74, 22.43]], "largest_force_eV_per_A": 0.079}, "notes_on_the_results": {"warnings": ["TaAs has few states at its Fermi level, which its faces, strain or doping can therefore move, and it's calculated without spin–orbit coupling.", "The joined cell has rearranged, moving an atom of Ta in TaAs by 2.1 Å, and another search could end elsewhere.", "Alone, the slab of TaAs has rearranged, moving an atom of Ta by 2.1 Å, much as in the joined cell. Its bare levels are that slab's, and the work is measured against it.", "The second joined cell is one more placing, and not a full search. A lower joined cell would have a higher work, and could have another line-up and dipole. The comparison with measurements had each search's own bare slabs and joined cell, so it doesn't test a work that is found this way.", "The pairs of endings were ranked before this one was started again, and another could come first if it were too. The standard errors don't allow for that, or for a tie between endings."]}, "run_times": ["structure search with the learned potential PET-MAD and D3 (24 atoms): 116 s on 16 vCPUs (AMD EPYC).", "r²SCAN+rVV10 relaxation of a slab in our DFT code, 5 runs (8 to 24 atoms): 32 to 120 s each on 16 vCPUs (Intel Xeon).", "r²SCAN+rVV10 single point of a slab in our DFT code, 5 runs (8 to 24 atoms): 38 to 210 s each on 16 vCPUs (Intel Xeon).", "r²SCAN+rVV10 single point of a slab in our DFT code, 2 runs (24 atoms): 96 to 170 s each on 16 vCPUs (AMD EPYC, Intel Xeon).", "r²SCAN+rVV10 single point of a slab in our DFT code, 2 runs (8 to 16 atoms): 30 to 61 s each on 8 vCPUs (AMD EPYC).", "search of a film's placings with the learned potential PET-MAD and D3 (24 atoms): 37 s on 16 vCPUs (AMD EPYC).", "r²SCAN+rVV10 relaxation of a slab in our DFT code (24 atoms): 82 s on 8 vCPUs (AMD EPYC)."]}